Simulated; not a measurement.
{"formula": "Zn3GaAlSe6", "space_group": "R3", "property": "point defect", "of": {"defect": "Se vacancy", "site": ["Se", "3a", 0, 0, 0.2907]}, "method": {"name": "DD-RSH-CAM supercell at one k-point, with the atoms held where r²SCAN left them after a search in PBEsol, and corrected for its size", "program": "VASP 6.6.1, with our DFT code for the band gap and the permittivities, and pydefect 0.10.1 for the correction", "known_error": "Seven anion vacancies' levels were 0.2 eV from measured ones on average."}, "notes": ["Only the nearest neighbours are listed, so longer bonds may be left out.", "The remaining notes are on the crystal's structure and ground state.", "The gap in r²SCAN is typically 20 to 30% too narrow, by our tests."], "caution": "Some of these results are doubtful; see the notes after them.", "values": {"host_band_gap_eV": 3.12, "stable_charges": [2, 0, -2], "further_charges_may_be_stable": true, "transition_levels": [{"charges": "+2/0", "above_valence_band_eV": 1.7, "below_conduction_band_eV": 1.43}, {"charges": "0/-2", "above_valence_band_eV": 2.63, "below_conduction_band_eV": 0.49}]}, "structure": {"cell": {"a": 6.867, "c": 19.354}, "sites": [["Zn", "9b", 0.0057, 0.3154, 0], ["Ga", "3a", 0, 0, 0.1647], ["Al", "3a", 0, 0, 0.5006], ["Se", "3a", 0, 0, 0.2907], ["Se", "3a", 0, 0, 0.6261], ["Se", "3a", 0, 0, 0.9478], ["Se", "9b", 0.0005, 0.3363, 0.127]], "relaxed_in": "r²SCAN", "starting_structure": "a calculated one, made by putting other elements into a structure from the Materials Project or the Crystallography Open Database and relaxing it with the learned potential PET-OMat"}, "ground_state": {"method": "r²SCAN", "program": "our DFT code", "energy_above_hull_meV_per_atom": 22, "magnetic_order": "none"}, "notes_on_the_results": {"notes": ["Charges from +2 to −4 were calculated, in a supercell of 55 atoms whose images lie 10.2 Å apart. There, at one mean-value k-point, away from Γ, VASP relaxed 21 defect structures with PBEsol, and then, with r²SCAN, the best at each charge that the defect held. A relaxation stops, often at its first step in the second functional, once it is predicted to gain under 4 meV more in the first or 8 meV in the second, and that gain is counted. One that runs out of steps may have up to 50 meV left. The size correction (after Kumagai and Oba) uses a static permittivity of 9.0 to 9.7 by axis. Of three sites it is on the one that is lowest at a charge of +2, by 0.23 and 0.70 eV in PBEsol. Its other charges were started only there, and on another site its levels may differ. Of the four sites that Se has, only three were calculated.", "VASP then ran DD-RSH-CAM on six of the defect's structures and on the perfect cell, with the atoms held. Those are the states that were stable in r²SCAN or might become so, and the hybrid hasn't tested any other charge. The valence-band top is the perfect cell's highest level, moved by r²SCAN's step from its k-point to the true top, and the gap of 3.1 eV is DD-RSH-CAM's by our DFT code. DD-RSH-CAM's share of exact exchange falls from 100% at short range to 16% at long range, which is the inverse of the crystal's electronic permittivity, and is half way between at 0.4 Å.", "As the Fermi level rises through the gap, the defect's charge seems to go from +2 to 0, then −2. (+2/0) lies 1.70 eV above the valence-band top and 1.43 eV below the conduction-band bottom. It takes more than one electron at once (negative U), and there the charge +1 lies 0.51 eV higher. (0/−2) lies 2.63 eV above the valence-band top and 0.49 eV below the conduction-band bottom. It takes more than one electron at once (negative U), and there the charge −1 lies 0.17 eV higher.", "Counting from the valence-band top, the study from r²SCAN's energies, in HSE06's gap of 2.6 eV, has (+2/0) at 1.24 eV; (0/−2) at 2.14 eV. That puts (+2/0) 1.34 eV and (0/−2) 0.44 eV below HSE06's conduction-band bottom.", "At a charge of +2, one Ga atom nearby moves 1.2 Å away from the site, and then has 4 Se at 2.42 to 2.52 Å. At a charge of 0, its nearest Ga (at first 2.44 Å away) moves about 0.6 Å inwards, and its 3 nearest Zn (at first 2.48 Å away) move by up to 0.5 Å outwards and 0.5 Å inwards. At a charge of −2, one Zn atom nearby moves 1.0 Å, and then has 1 Zn at 2.45 Å and 2 Se at 2.46 to 2.54 Å, while 2 other Zn atoms move 0.6 to 0.9 Å towards the site.", "The study in r²SCAN has these doubts, which the hybrid hasn't tested. A separate search, for the crystal's doping limits, found this defect lower, with a formation energy at the valence-band top of 4.25 eV at a charge of −1 and 6.22 eV at −2, though perhaps on another site. So a stable charge or a level may be missing or wrong here."]}, "run_times": {"this_property": ["Our DFT code, r²SCAN DFPT permittivity and Born charges with their ground state (11 atoms, 4×4×4 k-mesh, further k-points of its own for the field's response): 50 s on 16 vCPUs (AMD EPYC).", "Our DFT code, RPA@r²SCAN dielectric matrix at one q-point with its ground state (11 atoms, 4 k-points, 1,099 empty bands, 150 eV screening cutoff): 46 s on 16 vCPUs (Intel Xeon).", "Our DFT code, DD-RSH-CAM single point (11 atoms, 50 k-points): 63 s on 16 vCPUs (AMD EPYC).", "Our DFT code, DD-RSH-CAM's screened stand-in single point with band energies (11 atoms, 50 k-points, bands at 2 k-points): 2.1 min on 16 vCPUs (AMD EPYC).", "Our DFT code, r²SCAN single point (11 atoms, 50 k-points): 6 s on 4 vCPUs (AMD EPYC).", "Our DFT code, HSE06 single point with band energies (11 atoms, 50 k-points, bands at 2 k-points): 2.1 min on 16 vCPUs (Intel Xeon).", "Our DFT code, r²SCAN single point with band energies (11 atoms, 81 k-points, bands at 4 k-points): 8 s on 4 vCPUs (AMD EPYC).", "Our DFT code, r²SCAN DFPT Γ-point phonons, permittivity and Born charges with their ground state (11 atoms, 4×4×4 k-mesh, further k-points of its own for the field's response): 84 s on 16 vCPUs (AMD EPYC).", "pydefect, finite-size charge corrections, 29 runs: 2 to 3 s each on 4 vCPUs (AMD EPYC), summing to 66 s.", "Its runs, timed or not, include those on the perfect crystal, and the semilocal search for the defect's structures."]}}